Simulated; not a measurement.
{"title": "Selective deposition: binding and first reactions of imidazole on amorphous SiO₂ with 4.1 OH per nm²", "notation": "A star marks what is bound to the surface.", "series": [{"series": "Selective deposition: imidazole on each surface", "what_changes": "the surface"}, {"series": "Selective deposition: each inhibitor on amorphous SiO₂ with 4.1 OH per nm²", "what_changes": "the inhibitor"}], "method": {"slab": "The slab was cut from a glass that the learned potential PET-MAD-S 1.6 quenched from the melt, and that r²SCAN+rVV10 relaxed to zero stress. Its lower part is held, and the cut bonds there are capped with H or OH. That potential chose which silanols to condense, and annealed the top, and r²SCAN+rVV10 then chose among several forms. For this record DFT relaxed all but the 34 held atoms of the slab's 101 (Si₂₉H₁₂O₆₀), in a periodic cell of 12.05 by 12.04 Å at 91° (1.45 nm²) that is 30 Å high.", "dft": "Plane-wave PAW DFT, with a cutoff of 540 eV (around which the plane waves fade out), the Γ point alone, Gaussian smearing of 0.01 eV and a dipole correction. Each gas is one molecule in a box, at the same cutoff. Structures were converged on r²SCAN+rVV10's own forces, to 0.03 eV/Å unless a doubt says otherwise, by our optimiser, in which a learned potential only chooses the next point. Each energy is then a single point with a search for lower electronic states, magnetic ones included. The values in HSE06-D3(BJ), optB88-vdW, rev-vdW-DF2 and ωB97M-V are such single points on r²SCAN+rVV10's structures, and not those methods' own minima or saddles.", "search_for_poses": "Poses of the whole molecule were proposed by the learned potential PET-MAD-S 1.6.0 and another learned potential, from 240 starts and by brief heating. DFT relaxed 6 of the lowest. The bound state is the lowest that stayed whole, of those and of the reactions' own starts, and a lower one may exist.", "search_for_reactions": "The sorts of reaction were chosen by rule, from the molecule's groups and the face's sites. Each was searched with the potential PET-MAD (PET-MAD-S 1.6, learned from r²SCAN without spin), with D3(BJ) added, from many docked starts at a few sites of each kind and from the lowest poses, by climbing from half-made bonds and by driving them. A second search with a learned potential proposed further paths. DFT followed the likeliest paths of the likeliest sorts, going by their tops and by how firmly their products are held. A product is its own path's, and a lower one may lie at another site. A saddle has a negative curvature in DFT, and was followed down on both sides. No barrier was searched for between the gas, the bound state and a path's own start. A lower path, or another reaction altogether, may exist.", "warnings": "The optimiser's points go through the program's interface for dynamics, which can warn of a trajectory's energy whenever the search jumps to an unrelated structure. A real change of electronic state at a given structure shows against its single point, and is then listed as a doubt.", "states": "All of these are r²SCAN+rVV10's, unless a key names another method. An atom's number is its place in the cell, and a bonded neighbour is any atom within about 1.3 times the sum of the covalent radii, which at a saddle can be a mere contact. Energies count from the surface before the step, with any arriving gas far away. An imaginary wavenumber is from DFT's curvature along a direction that the optimiser's model gave, so its size is a lower limit. A slab's gap and edges are those of the whole thin slab at its k-points, surface states and underside included, so they aren't the material's own. Where a molecule has no bound empty level, its LUMO is a state of its box. The dipole is the whole cell's, and is positive where its positive end is on top. Lists of vibrations hold the other atoms still, and so can give a smaller imaginary one. Positions are those of the molecule and the atoms that hold it, with the vacuum along +z."}, "known_errors": ["This method's transition states missed our check against measurements: r²SCAN+rVV10 put 18 of 19, mostly of small molecules on silicon and metals, lower against the gas than experiments do, and was off by 0.38 eV on average (76% of their mean size, or 3.7 decades in a rate at 250 °C), and rev-vdW-DF2 by 0.30 eV (59%). A second check judged r²SCAN+rVV10's mean errors by pass marks that we fixed beforehand. Its measurements are mostly of small molecules, and its desorptions mostly of weakly bound ones, near 200 K. The 55 free-energy barriers to desorption from metals were 22% off, mostly too high, which passes, but is no better than guessing one value for all (rev-vdW-DF2 was 30% off, mostly too low, and misses). Without Au and Ag r²SCAN+rVV10's error is 32%, which would miss. The 31 on bare oxides and graphite were 18% off, which passes (rev-vdW-DF2 was 29% off, and misses). The 20 prefactors of desorption were 1.5 decades off, mostly too high, which only just passes, but is no better than guessing one value for all. The 16 free-energy barriers to a first reaction on metals were 26% off, mostly too low, which misses (rev-vdW-DF2 was 26% off, mostly too low, and misses). The 14 free-energy barriers to a layer's decomposition on metals were 51% off, mostly too high, which misses, and is no better than guessing one value for all (rev-vdW-DF2 was 50% off, and misses). The worst was four times too high, in a perfect layer that left its fragments no free site, and 3 more layers gave no value. The 10 chances that a precursor reacts at a collision were 4.2 decades off, too high in 8, which misses, and is no better than guessing one value for all (rev-vdW-DF2 was 4.0 decades off, too high in 8, and misses). About half of those references are our estimates from the dose that saturates a face, whereas the calculation is for its best site. The 12 chances that H₂ or CH₄ reacts at a collision with a metal were 1.6 decades off, too high in 12, which passes (rev-vdW-DF2 was 1.0 decades off, too high in 10, and passes). The 43 full layers' densities were 27% off, which misses. On metals the outcome was right for 42 of 43 molecules that react on heating, and 18 of 27 that leave whole, which misses. Another 5 of its slowest cases hadn't ended. No rate was checked for a precursor of Mo, Ru or Hf, on a native oxide, or for any precursor on a layer.", "In r²SCAN+rVV10, 39 bound states moved by 0.02 eV on average (1% of the binding), and by 0.2 eV at most. The tops of 34 fastest reactions moved by 0.11 eV (11% of the barrier): four were lower by 0.1 to 0.5 eV, and three were higher, the worst by 0.8 and 1.2 eV. Once a slower reaction's top fell by 0.5 eV, which made it the fastest. Both searches share their potentials and their rules for sites, so they can miss the same path.", "Outside the rates, energies are electronic ones, extrapolated to no smearing, with no zero-point, thermal or entropy terms and no spin–orbit coupling. They hold for this slab and coverage, and the slab's size wasn't varied for this case.", "The face is one ideal slab, without steps, defects or impurities other than any that its description names, and it carries one such molecule in each cell.", "These are calculated steps on ideal slabs, and no forecast of whether or where a film grows, even where the methods agree. A rule that we built on such steps called 22 of 50 published cases of selective deposition rightly (44%), where always saying “no selectivity” gets 25.", "The SiO₂ slab isn't in its lowest form. The values here count from the slab as it was prepared, unless they say otherwise."], "doubts": ["This is one patch of 1.5 nm² of one glass, whose sites differ from each other and from other patches'. It has strained small rings, and hollows about 5 Å deep."], "binding": {"value": {"quantity": "adsorption energy, which is negative where it binds. With its sign turned it's the barrier to desorption, if none lies in the way of adsorption", "eV": {"r²SCAN+rVV10": -1.29, "HSE06-D3(BJ)": -1.36, "optB88-vdW": -1.43, "rev-vdW-DF2": -1.28, "ωB97M-V": -1.26}, "agreement": "The slab's 5 methods with dispersion agree on the sign, and span 0.17 eV, or 13% of r²SCAN+rVV10's value."}, "relaxed_poses_above_the_lowest_in_r²SCAN+rVV10_eV": "0.00, 0.01, 0.01, 0.04, 0.07, 0.08. These are the relaxations' own energies, before any search for a lower magnetic state.", "held_by": "1 hydrogen bond between its N and the face's H", "shortest_distances_Å": {"its N to the face's H": 1.6}, "states": {"the surface alone": {"bonded_neighbours_Å": {"O100": "H101 0.96, Si79 1.63", "H101": "O100 0.96"}, "bader_charges_e": {"O100": -1.44, "H101": 0.62}, "gap_eV": {"r²SCAN+rVV10": 6.22, "HSE06-D3(BJ)": 7.34}, "band_edges_from_the_vacuum_eV": {"r²SCAN+rVV10": {"highest_filled": -8.15, "lowest_empty": -1.93}, "HSE06-D3(BJ)": {"highest_filled": -9.09, "lowest_empty": -1.75}}, "dipole_e_Å": -0.49}, "the free molecule": {"bonded_neighbours_Å": {"N104": "H109 1.01, C105 1.36, C103 1.37", "N106": "C105 1.31, C102 1.37"}, "bader_charges_e": {"N104": -1.3, "N106": -1.19}, "homo_lumo_gap_eV": {"r²SCAN+rVV10": 5.57, "HSE06-D3(BJ)": 5.72}}, "the bound molecule": {"bonded_neighbours_Å": {"O100": "H101 1.03, Si79 1.61", "H101": "O100 1.03", "N104": "H109 1.01, C105 1.35, C103 1.37", "N106": "C105 1.32, C102 1.38"}, "bader_charges_e": {"O100": -1.52, "H101": 0.65, "N104": -1.3, "N106": -1.27, "sum over the atoms from the gas": 0.09}, "gap_eV": {"r²SCAN+rVV10": 4.58, "HSE06-D3(BJ)": 5.27}, "dipole_e_Å": -0.57}}, "vibrations": {"method": "r²SCAN+rVV10, harmonic, with imaginary wavenumbers written as negative", "moving_atoms": "C3H5N2", "zero_point_energy_less_the_reactants_eV": 0.04, "wavenumbers_per_cm": [3590, 3274, 3249, 3247, 2374, 1562, 1512, 1437, 1363, 1299, 1255, 1176, 1151, 1112, 1086, 1027, 953, 932, 870, 834, 762, 703, 668, 618, 128, 106, 80, 70, 47, 46]}, "positions_Å": "Si79 -0.82 6.54 14.85; O100 -0.86 5.24 15.79; H101 -0.02 4.65 15.83; C102 2.54 4.68 16.01; C103 3.65 3.92 15.79; N104 3.18 2.68 15.44; C105 1.83 2.72 15.46; N106 1.41 3.92 15.81; H107 2.48 5.71 16.31; H108 4.71 4.12 15.86; H109 3.75 1.87 15.23; H110 1.20 1.87 15.24"}, "reactions": [{"sort": "condensation of its N–H with the face's O–H group", "equation": "OH* + imidazole → N₂C₃H₃* + H₂O", "reacting_bonds": {"where_the_path's_search_began": "in place of an OH bonded to one Si, with the molecule's proton passed on by an OH bonded to one Si", "bonds_to_form": ["Si74–N104", "H109–O96", "H97–O98"], "bonds_to_break": ["N104–H109", "O96–H97", "Si74–O98"]}, "outcome": "Two saddles were found on the path. The product has a lower form, which a learned potential found and DFT relaxed, and the way to it wasn't calculated.", "reference": "Its energies count from another form of the surface, 0.02 eV below the prepared one in r²SCAN+rVV10, unlike the binding's. A barrier from the bound molecule, and the rates, take each state from its own form of the surface, and the plain difference of the two states' energies is 0.02 eV smaller.", "values": [{"quantity": "barrier, from the bound molecule to the highest saddle", "eV": {"r²SCAN+rVV10": 2.09, "HSE06-D3(BJ)": 2.21, "optB88-vdW": 2.14, "rev-vdW-DF2": 2.06, "ωB97M-V": 2.17}, "agreement": "The slab's 5 methods with dispersion span 0.15 eV, or 7% of r²SCAN+rVV10's value."}, {"quantity": "energy of the highest saddle, from the reactants apart", "eV": {"r²SCAN+rVV10": 0.8, "HSE06-D3(BJ)": 0.85, "optB88-vdW": 0.7, "rev-vdW-DF2": 0.78, "ωB97M-V": 0.91}, "agreement": "The slab's 5 methods with dispersion agree on the sign, and span 0.21 eV, or 26% of r²SCAN+rVV10's value."}, {"quantity": "reaction energy with all the products on the surface, from the reactants apart", "eV": {"r²SCAN+rVV10": 0.42, "HSE06-D3(BJ)": 0.52, "optB88-vdW": 0.4, "rev-vdW-DF2": 0.52, "ωB97M-V": 0.41}, "agreement": "The slab's 5 methods with dispersion agree on the sign, and span 0.12 eV, or 29% of r²SCAN+rVV10's value."}, {"quantity": "reaction energy with the by-product in the gas, from the reactants apart", "eV": {"r²SCAN+rVV10": 0.79, "HSE06-D3(BJ)": 0.74, "optB88-vdW": 0.68, "rev-vdW-DF2": 0.75, "ωB97M-V": 0.73}, "agreement": "The slab's 5 methods with dispersion agree on the sign, and span 0.11 eV, or 14% of r²SCAN+rVV10's value."}, {"quantity": "the same, with the product in its settled form", "eV": {"r²SCAN+rVV10": 0.54, "HSE06-D3(BJ)": 0.52, "optB88-vdW": 0.44, "rev-vdW-DF2": 0.51, "ωB97M-V": 0.49}, "agreement": "The slab's 5 methods with dispersion agree on the sign, and span 0.10 eV, or 19% of r²SCAN+rVV10's value."}, {"quantity": "desorption energy of the by-product, which includes the surface's relaxation afterwards, with no barrier searched for", "eV": {"r²SCAN+rVV10": 0.36, "HSE06-D3(BJ)": 0.22, "optB88-vdW": 0.29, "rev-vdW-DF2": 0.23, "ωB97M-V": 0.32}, "agreement": "The slab's 5 methods with dispersion agree on the sign, and span 0.14 eV, or 39% of r²SCAN+rVV10's value."}], "notes": ["Where two minima follow each other on the path, the saddle between them wasn't located. They can differ in conformation or in bonding."], "states": [{"state": "the path's start", "is": "a minimum", "energy_eV": -1.04, "lengths_Å": {"Si74–N104": 5.28, "H109–O96": 1.79, "H97–O98": 1.76, "N104–H109": 1.02, "O96–H97": 0.98, "Si74–O98": 1.63}, "bonded_neighbours_Å": {"Si74": "O77 1.61, O78 1.62, O63 1.63, O98 1.63", "O96": "H97 0.98, Si72 1.63", "H97": "O96 0.98", "O98": "H99 0.96, Si74 1.63", "N104": "H109 1.02, C105 1.35, C103 1.37", "H109": "N104 1.02"}, "bader_charges_e": {"Si74": 3.35, "O96": -1.48, "H97": 0.65, "O98": -1.43, "N104": -1.34, "H109": 0.52, "sum over the atoms from the gas": 0.07}, "gap_eV": {"r²SCAN+rVV10": 4.46, "HSE06-D3(BJ)": 5.13}, "dipole_e_Å": -0.2}, {"state": "saddle 1", "is": "a saddle", "energy_eV": 0.8, "lengths_Å": {"Si74–N104": 1.99, "H109–O96": 1.09, "H97–O98": 1.51, "N104–H109": 1.48, "O96–H97": 1.03, "Si74–O98": 1.7}, "angles_deg": {"H109–N104–Si74": 96, "O98–Si74–N104": 85, "N104–H109–O96": 155, "H97–O96–H109": 94, "O96–H97–O98": 147, "Si74–O98–H97": 109}, "imaginary_wavenumber_per_cm": 366, "bonded_neighbours_Å": {"Si74": "O77 1.64, O63 1.66, O98 1.70, O78 1.77, N104 1.99", "O96": "H97 1.03, H109 1.09, Si72 1.68", "H97": "O96 1.03", "O98": "H99 0.97, Si74 1.70", "N104": "C105 1.39, C103 1.40, Si74 1.99", "H109": "O96 1.09"}, "bader_charges_e": {"Si74": 3.33, "O96": -1.42, "H97": 0.68, "O98": -1.43, "N104": -1.44, "H109": 0.62}, "gap_eV": {"r²SCAN+rVV10": 4.26, "HSE06-D3(BJ)": 4.94}, "dipole_e_Å": -0.34}, {"state": "intermediate 1", "is": "a minimum", "energy_eV": 0.56, "lengths_Å": {"Si74–N104": 1.87, "H109–O96": 0.97, "H97–O98": 1.03, "N104–H109": 2.27, "O96–H97": 1.53, "Si74–O98": 1.81}}, {"state": "intermediate 2", "is": "a minimum", "energy_eV": 0.57, "lengths_Å": {"Si74–N104": 1.78, "H109–O96": 0.96, "H97–O98": 0.99, "N104–H109": 2.84, "O96–H97": 1.75, "Si74–O98": 2.01}}, {"state": "saddle 2", "is": "a saddle", "energy_eV": 0.63, "lengths_Å": {"Si74–N104": 1.75, "H109–O96": 0.96, "H97–O98": 0.97, "N104–H109": 2.88, "O96–H97": 2.06, "Si74–O98": 2.32}, "angles_deg": {"H109–N104–Si74": 114, "O98–Si74–N104": 76, "N104–H109–O96": 96, "H97–O96–H109": 118, "O96–H97–O98": 154, "Si74–O98–H97": 112}, "imaginary_wavenumber_per_cm": 96, "bonded_neighbours_Å": {"Si74": "O77 1.64, O63 1.64, O78 1.65, N104 1.75", "O96": "H109 0.96, Si72 1.62", "H97": "O98 0.97", "O98": "H99 0.96, H97 0.97", "N104": "C105 1.37, C103 1.38, Si74 1.75", "H109": "O96 0.96"}, "bader_charges_e": {"Si74": 3.32, "O96": -1.46, "H97": 0.63, "O98": -1.24, "N104": -1.61, "H109": 0.63}, "gap_eV": {"r²SCAN+rVV10": 4.13, "HSE06-D3(BJ)": 4.8}, "dipole_e_Å": -0.48}, {"state": "the path's end", "is": "a minimum", "energy_eV": 0.42, "lengths_Å": {"Si74–N104": 1.73, "H109–O96": 0.99, "H97–O98": 0.96, "N104–H109": 3.54, "O96–H97": 3.64, "Si74–O98": 3.13}, "bonded_neighbours_Å": {"Si74": "O77 1.61, O63 1.63, O78 1.63, N104 1.73", "O96": "H109 0.99, Si72 1.59", "H97": "O98 0.96", "O98": "H99 0.96, H97 0.96", "N104": "C105 1.36, C103 1.38, Si74 1.73", "H109": "O96 0.99"}, "bader_charges_e": {"Si74": 3.32, "O96": -1.51, "H97": 0.59, "O98": -1.2, "N104": -1.64, "H109": 0.65}, "gap_eV": {"r²SCAN+rVV10": 4.58, "HSE06-D3(BJ)": 5.25}, "dipole_e_Å": -0.18}, {"state": "the surface after the step", "is": "a minimum", "lengths_Å": {"Si74–N104": 1.73, "H109–O96": 0.98, "N104–H109": 3.44}, "bonded_neighbours_Å": {"Si74": "O77 1.61, O63 1.63, O78 1.63, N104 1.73", "O96": "H109 0.98, Si72 1.60", "N104": "C105 1.37, C103 1.39, Si74 1.73", "H109": "O96 0.98"}, "bader_charges_e": {"Si74": 3.32, "O96": -1.5, "N104": -1.65, "H109": 0.65}, "gap_eV": {"r²SCAN+rVV10": 4.67, "HSE06-D3(BJ)": 5.34}, "band_edges_from_the_vacuum_eV": {"r²SCAN+rVV10": {"highest_filled": -6.27, "lowest_empty": -1.6}, "HSE06-D3(BJ)": {"highest_filled": -6.76, "lowest_empty": -1.42}}, "dipole_e_Å": -0.21}, {"state": "the leaving gas", "is": "a molecule of H₂O", "lengths_Å": {"H97–O98": 0.96}, "bonded_neighbours_Å": {"H97": "O98 0.96", "O98": "H97 0.96, H99 0.96"}, "bader_charges_e": {"H97": 0.57, "O98": -1.13}, "homo_lumo_gap_eV": {"r²SCAN+rVV10": 7.22, "HSE06-D3(BJ)": 7.97}}, {"state": "the settled product", "bonded_neighbours_Å": {"Si74": "O77 1.61, O78 1.61, O63 1.63, N104 1.74", "O96": "H109 1.00, Si72 1.62", "N104": "C105 1.37, C103 1.39, Si74 1.74", "H109": "O96 1.00"}, "bader_charges_e": {"Si74": 3.33, "O96": -1.51, "N104": -1.63, "H109": 0.65}, "gap_eV": {"r²SCAN+rVV10": 4.77, "HSE06-D3(BJ)": 5.45}, "dipole_e_Å": -0.27}], "vibrations_at_its_top": {"method": "r²SCAN+rVV10, harmonic, with imaginary wavenumbers written as negative", "moving_atoms": "C3H7N2O3Si", "zero_point_energy_less_the_reactants_eV": -0.06, "wavenumbers_per_cm": [3864, 3622, 3261, 3228, 3226, 2689, 1916, 1546, 1534, 1417, 1355, 1276, 1215, 1150, 1141, 1119, 1116, 1048, 979, 913, 901, 885, 851, 849, 811, 781, 768, 737, 718, 694, 670, 659, 563, 472, 429, 380, 337, 288, 255, 242, 234, 215, 189, 154, 110, 68, 59, -373]}, "positions_Å": {"saddle 1": "O63 7.12 2.78 13.44; Si72 8.25 6.37 14.76; Si74 7.25 2.00 14.90; O77 6.16 0.79 15.11; O78 8.49 0.80 14.52; O96 7.68 5.05 15.62; H97 8.23 4.22 15.87; O98 8.25 2.72 16.06; H99 9.09 2.25 16.22; C102 4.13 3.55 16.91; C103 5.45 3.24 16.90; N104 5.88 3.28 15.56; C105 4.72 3.60 14.86; N106 3.68 3.78 15.62; H107 3.47 3.63 17.76; H108 6.14 3.00 17.69; H109 6.74 4.48 15.49; H110 4.73 3.69 13.78", "the surface after the step": "O63 7.17 2.81 13.48; Si72 8.52 6.97 14.65; Si74 7.42 1.87 14.79; O77 6.18 0.85 14.91; O78 8.75 0.93 14.88; O96 7.32 7.00 15.70; C102 8.08 4.04 17.96; C103 8.32 2.89 17.26; N104 7.49 2.95 16.14; C105 6.80 4.13 16.24; N106 7.13 4.80 17.31; H107 8.53 4.36 18.88; H108 8.99 2.07 17.41; H109 7.25 6.37 16.46; H110 6.12 4.46 15.48"}}, {"sort": "scission of its N–H bond", "equation": "imidazole → N₂C₃H₃* + H*, by N–H scission, opening one of the face's Si–O bonds", "reacting_bonds": {"where_the_path's_search_began": "with the molecule's H brought to an O atom bonded to two Si, and its N to a Si atom bonded to four O, across the bond between those", "bonds_to_form": ["H109–O80", "N106–Si75"], "bonds_to_break": ["N104–H109", "O80–Si75"]}, "outcome": "One saddle was found on the path.", "values": [{"quantity": "barrier, from the bound molecule to the highest saddle", "eV": {"r²SCAN+rVV10": 2.27, "HSE06-D3(BJ)": 2.44, "optB88-vdW": 2.28, "rev-vdW-DF2": 2.25, "ωB97M-V": 2.3}, "agreement": "The slab's 5 methods with dispersion span 0.19 eV, or 8% of r²SCAN+rVV10's value."}, {"quantity": "energy of the highest saddle, from the reactants apart", "eV": {"r²SCAN+rVV10": 0.98, "HSE06-D3(BJ)": 1.08, "optB88-vdW": 0.84, "rev-vdW-DF2": 0.97, "ωB97M-V": 1.04}, "agreement": "The slab's 5 methods with dispersion agree on the sign, and span 0.24 eV, or 24% of r²SCAN+rVV10's value."}, {"quantity": "reaction energy with all the products on the surface, from the reactants apart", "eV": {"r²SCAN+rVV10": -0.16, "HSE06-D3(BJ)": -0.1, "optB88-vdW": -0.21, "rev-vdW-DF2": -0.05, "ωB97M-V": -0.17}, "agreement": "The slab's 5 methods with dispersion agree on the sign, and span 0.16 eV, or 100% of r²SCAN+rVV10's value."}], "states": [{"state": "the saddle", "is": "a saddle", "energy_eV": 0.98, "lengths_Å": {"H109–O80": 1.47, "N106–Si75": 1.77, "N104–H109": 1.13, "O80–Si75": 3.95}, "angles_deg": {"N104–H109–O80": 134, "Si75–O80–H109": 89, "O80–Si75–N106": 50}, "imaginary_wavenumber_per_cm": 881, "bonded_neighbours_Å": {"Si75": "O73 1.59, O64 1.61, O89 1.63, N106 1.77", "O80": "Si79 1.57", "N104": "H109 1.13, C105 1.34, C103 1.39", "N106": "C105 1.33, C102 1.40, Si75 1.77", "H109": "N104 1.13"}, "bader_charges_e": {"Si75": 3.33, "O80": -1.56, "N104": -1.26, "N106": -1.6, "H109": 0.58, "sum over the atoms from the gas": -0.01}, "gap_eV": {"r²SCAN+rVV10": 4.26, "HSE06-D3(BJ)": 5.36}, "dipole_e_Å": -0.22}, {"state": "the path's end", "is": "a minimum", "energy_eV": -0.16, "lengths_Å": {"H109–O80": 0.96, "N106–Si75": 1.74, "N104–H109": 2.51, "O80–Si75": 3.57}, "bonded_neighbours_Å": {"Si75": "O73 1.60, O64 1.61, O89 1.64, N106 1.74", "O80": "H109 0.96, Si79 1.61", "N104": "C105 1.31, C103 1.37", "N106": "C105 1.37, C102 1.38, Si75 1.74", "H109": "O80 0.96"}, "bader_charges_e": {"Si75": 3.33, "O80": -1.47, "N104": -1.18, "N106": -1.63, "H109": 0.63, "sum over the atoms from the gas": -0.17}, "gap_eV": {"r²SCAN+rVV10": 4.48, "HSE06-D3(BJ)": 5.15}, "dipole_e_Å": -0.74}]}], "rates": {"about": "Rates are by transition-state theory, from each named method's energies on r²SCAN+rVV10's structures, with a value for each temperature. The spread is the range of the methods' logarithms. rev-vdW-DF2 and optB88-vdW are close kin, so their agreement shows little. Gases are ideal, with their translation, rigid rotation, symmetry number and spin. Calculated vibrations are r²SCAN+rVV10's harmonic ones, of the whole molecule and of the surface's light atoms that it engages. A small imaginary one counts as real, and any under 50 cm⁻¹ is raised to that. Estimated vibrations come from a rule of ours, which turns a gas's rigid motions into soft vibrations and is fitted to calculated ones, so their prefactors are only typical ones. On 919 calculated states, most of them outside that fit, it misses the free energy's thermal part by 12% on average (about 13-fold in a rate at 280 °C), and by far more with bulky ligands, so it's shifted to match a like calculated state where there is one. Every site is taken to cover 0.2 nm², to match the calculated one, to ignore its neighbours and to trap each molecule that strikes it while it's empty. Desorption follows from that by detailed balance. “At once” marks a constant over kT/h, about 10¹³ s⁻¹, where this theory fails and no spread is given. A reaction's rate is how fast an unreacted site is converted for good, if that were its only reaction. A product can fall back until its by-product leaves, or until a further step uses it up, which is assumed to take a second. Only the time that a site spends unreacted is counted, so a rate can exceed that step's. The rate includes the wait for a molecule, so it can't exceed the collisions, and methods that all reach that limit may still differ on the barrier. Tunnelling, other conformers and a weakly bound molecule's free gliding are left out, so the spread isn't the whole error. These are single steps on an ideal face, and not rates of growth.", "celsius": [150, 250, 350, 450], "gas_pressure_Pa": 10, "log10_collisions_with_a_site_per_second": [4.5, 4.4, 4.4, 4.4], "the_whole_molecule": {"vibrations": "calculated", "entropy_of_adsorption_J_per_mol_K_at_250_C_and_1_bar": -167, "desorption": {"log10_prefactor_per_second_at_250_C": 17.0, "arrhenius_activation_energy_eV_at_250_C": {"r²SCAN+rVV10": 1.21, "rev-vdW-DF2": 1.19, "optB88-vdW": 1.35, "HSE06-D3(BJ)": 1.28, "ωB97M-V": 1.18}, "log10_rate_constant_per_second": {"r²SCAN+rVV10": [2.6, 5.3, 7.2, 8.5], "rev-vdW-DF2": [2.7, 5.5, 7.3, 8.6], "optB88-vdW": [0.9, 4.0, 6.1, 7.5], "HSE06-D3(BJ)": [1.7, 4.7, 6.6, 8.0], "ωB97M-V": [2.9, 5.6, 7.4, 8.7], "spread": [2.0, 1.6, 1.3, 1.2]}}, "log10_share_of_sites_taken_if_it_did_not_react": {"r²SCAN+rVV10": [0.0, -0.9, -2.8, -4.1], "rev-vdW-DF2": [0.0, -1.1, -2.9, -4.2], "optB88-vdW": [0.0, -0.1, -1.7, -3.2], "HSE06-D3(BJ)": [0.0, -0.4, -2.2, -3.7], "ωB97M-V": [0.0, -1.2, -3.0, -4.4], "spread": [0.0, 1.1, 1.3, 1.2]}}, "reactions": [{"equation": "OH* + imidazole → N₂C₃H₃* + H₂O", "vibrations": "calculated", "over_its_transition_state_from_the_bound_molecule": {"log10_prefactor_per_second_at_250_C": 11.4, "arrhenius_activation_energy_eV_at_250_C": {"r²SCAN+rVV10": 1.99, "rev-vdW-DF2": 1.95, "optB88-vdW": 2.03, "HSE06-D3(BJ)": 2.1, "ωB97M-V": 2.07}, "log10_rate_constant_per_second": {"r²SCAN+rVV10": [-12.3, -7.8, -4.7, -2.5], "rev-vdW-DF2": [-11.9, -7.4, -4.4, -2.2], "optB88-vdW": [-12.8, -8.2, -5.1, -2.8], "HSE06-D3(BJ)": [-13.7, -8.9, -5.6, -3.3], "ωB97M-V": [-13.3, -8.6, -5.3, -3.0], "spread": [1.8, 1.5, 1.2, 1.1]}}, "log10_reverse_rate_constant_per_second": {"r²SCAN+rVV10": [7.6, 8.1, 8.5, 8.8], "rev-vdW-DF2": [9.1, 9.4, 9.5, 9.7], "optB88-vdW": [8.5, 8.9, 9.1, 9.3], "HSE06-D3(BJ)": [8.2, 8.7, 8.9, 9.2], "ωB97M-V": [6.1, 6.9, 7.5, 7.9], "spread": [3.0, 2.5, 2.0, 1.8]}, "desorption_of_its_by_product": {"log10_prefactor_per_second_at_250_C": 15.2, "arrhenius_activation_energy_eV_at_250_C": {"r²SCAN+rVV10": 0.24}, "log10_rate_constant_per_second": {"r²SCAN+rVV10": [12.3, 12.8, "at once", "at once"], "rev-vdW-DF2": ["at once", "at once", "at once", "at once"], "optB88-vdW": ["at once", "at once", "at once", "at once"], "HSE06-D3(BJ)": ["at once", "at once", "at once", "at once"], "ωB97M-V": [12.7, "at once", "at once", "at once"]}}, "log10_chance_that_a_colliding_molecule_reacts_before_it_leaves": {"r²SCAN+rVV10": [-14.9, -13.1, -11.9, -11.0], "rev-vdW-DF2": [-14.6, -12.9, -11.7, -10.8], "optB88-vdW": [-13.7, -12.2, -11.1, -10.3], "HSE06-D3(BJ)": [-15.4, -13.6, -12.3, -11.3], "ωB97M-V": [-16.2, -14.2, -12.8, -11.8], "spread": [2.5, 2.0, 1.7, 1.5]}, "log10_rate_per_site_per_second_if_it_were_the_only_reaction": {"r²SCAN+rVV10": [-12.3, -8.7, -7.5, -6.6], "rev-vdW-DF2": [-11.9, -8.5, -7.3, -6.4], "optB88-vdW": [-12.8, -8.3, -6.7, -5.9], "HSE06-D3(BJ)": [-13.7, -9.3, -7.9, -6.9], "ωB97M-V": [-13.3, -9.8, -8.4, -7.4], "spread": [1.8, 1.5, 1.7, 1.5]}}, {"equation": "imidazole → N₂C₃H₃* + H*, by N–H scission, opening one of the face's Si–O bonds", "note": "By r²SCAN+rVV10 at 250 °C its product mostly falls back, so its rate rests on the assumed further step, and would be higher if that is quicker.", "vibrations": "calculated and estimated", "over_its_transition_state_from_the_bound_molecule": {"log10_prefactor_per_second_at_250_C": 11.4, "log10_rate_constant_per_second": {"r²SCAN+rVV10": [-15.1, -10.0, -6.6, -4.1], "rev-vdW-DF2": [-14.8, -9.8, -6.4, -4.0], "optB88-vdW": [-15.1, -10.1, -6.6, -4.1], "HSE06-D3(BJ)": [-17.1, -11.6, -7.9, -5.3], "ωB97M-V": [-15.5, -10.3, -6.8, -4.3], "spread": [2.3, 1.8, 1.5, 1.3]}}, "log10_rate_per_site_per_second_if_it_were_the_only_reaction": {"r²SCAN+rVV10": [-15.1, -12.8, -13.0, -13.2], "rev-vdW-DF2": [-15.5, -13.8, -13.9, -14.0], "optB88-vdW": [-15.5, -12.8, -12.6, -12.9], "HSE06-D3(BJ)": [-17.1, -13.5, -13.5, -13.6], "ωB97M-V": [-15.5, -12.7, -12.9, -13.2], "spread": [2.0, 1.1, 1.3, 1.1]}}]}, "run_times": ["placing of the adsorbate's starts, by geometry alone: 3 s on 4 vCPUs (AMD EPYC).", "relaxations with a learned potential, and not DFT, 2 runs (110 atoms): 1 to 38 s each on one shared H100.", "anneals by molecular dynamics, and relaxations with a learned potential, and not DFT, 3 runs (107 to 110 atoms): 39 to 62 s each on one shared H100.", "search for poses with the learned potential PET-MAD-S 1.6.0 and D3 (110 atoms): 1,820 s on 16 vCPUs (AMD EPYC).", "r²SCAN+rVV10 relaxation, with the learned potential PET-MAD choosing the steps, 12 runs (101 to 110 atoms): 36 to 143 s each on 16 vCPUs (AMD EPYC, Intel Xeon).", "r²SCAN+rVV10 single point, with a search for lower electronic states, 16 runs (101 to 110 atoms): 43 to 153 s each on 16 vCPUs (AMD EPYC, Intel Xeon).", "r²SCAN+rVV10 relaxation of a molecule in the DFT code, with the learned potential PET-MAD choosing the steps, 2 runs (3 to 9 atoms): 18 to 32 s each on 8 vCPUs (AMD EPYC).", "r²SCAN+rVV10 single point of a molecule in the DFT code, with a search for lower electronic states, 2 runs (3 to 9 atoms): 14 to 30 s each on 8 vCPUs (AMD EPYC, Intel Xeon).", "search for the step's paths with the learned potential PET-MAD and D3(BJ), 2 runs (110 atoms): 2,617 to 3,984 s each on 16 vCPUs (AMD EPYC, Intel Xeon).", "first guesses at the step's saddles with the learned potential PET-MAD and D3(BJ), 2 runs (110 atoms): 343 to 379 s each on 16 vCPUs (AMD EPYC, Intel Xeon).", "searches for saddles and their ends with a learned potential, and not DFT, 6 runs (110 atoms): 37 to 510 s each on one shared H100.", "turning groups about their bonds, with no energies, 2 runs: 2 to 3 s each on 4 vCPUs (AMD EPYC).", "checks of the proposed structures with the learned potential PET-MAD and D3(BJ), 2 runs (110 atoms): 684 to 1,922 s each on 8 vCPUs (AMD EPYC).", "r²SCAN+rVV10 search for saddles and their ends in the DFT code, with the learned potential PET-MAD choosing the steps, 2 runs (110 atoms): 1,755 to 1,945 s each on 32 vCPUs (Intel Xeon).", "rev-vdW-DF2 single point, with a search for lower electronic states, 4 runs (101 to 110 atoms): 30 to 160 s each on 16 vCPUs (AMD EPYC, Intel Xeon).", "optB88-vdW single point, with a search for lower electronic states, 4 runs (101 to 110 atoms): 28 to 40 s each on 16 vCPUs (AMD EPYC).", "HSE06-D3(BJ) single point, with a search for lower electronic states, 3 runs (101 to 110 atoms): 316 to 745 s each on 16 vCPUs (AMD EPYC, Intel Xeon).", "ωB97M-V single point, with a search for lower electronic states, 3 runs (101 to 110 atoms): 392 to 470 s each on 16 vCPUs (AMD EPYC).", "rev-vdW-DF2 single point of a molecule in the DFT code, with a search for lower electronic states, 2 runs (3 to 9 atoms): 12 to 30 s each on 8 vCPUs (AMD EPYC, Intel Xeon).", "optB88-vdW single point of a molecule in the DFT code, with a search for lower electronic states, 2 runs (3 to 9 atoms): 11 to 34 s each on 8 vCPUs (AMD EPYC, Intel Xeon).", "HSE06-D3(BJ) single point of a molecule in the DFT code, with a search for lower electronic states, 2 runs (3 to 9 atoms): 12 to 33 s each on 8 vCPUs (AMD EPYC, Intel Xeon).", "ωB97M-V single point of a molecule in the DFT code, with a search for lower electronic states, 2 runs (3 to 9 atoms): 35 to 96 s each on 8 vCPUs (AMD EPYC, Intel Xeon).", "rev-vdW-DF2 single points on 5 structures in the DFT code, with a search for lower electronic states (110 atoms): 570 s on 16 vCPUs (Intel Xeon).", "optB88-vdW single points on 5 structures in the DFT code, with a search for lower electronic states (110 atoms): 377 s on 16 vCPUs (Intel Xeon).", "HSE06-D3(BJ) single points on 5 structures in the DFT code, with a search for lower electronic states (110 atoms): 1,886 s on 16 vCPUs (Intel Xeon).", "ωB97M-V single points on 5 structures in the DFT code, with a search for lower electronic states (110 atoms): 2,372 s on 16 vCPUs (AMD EPYC).", "HSE06-D3(BJ) single point, with a search for lower electronic states (101 atoms): 16 s on one H200.", "ωB97M-V single point, with a search for lower electronic states (101 atoms): 32 s on one H200.", "rev-vdW-DF2 single points on 3 structures in the DFT code, with a search for lower electronic states (110 atoms): 112 s on 16 vCPUs (AMD EPYC).", "optB88-vdW single points on 3 structures in the DFT code, with a search for lower electronic states (110 atoms): 138 s on 16 vCPUs (AMD EPYC).", "HSE06-D3(BJ) single points on 3 structures in the DFT code, with a search for lower electronic states (110 atoms): 475 s on 16 vCPUs (AMD EPYC).", "ωB97M-V single points on 3 structures in the DFT code, with a search for lower electronic states (110 atoms): 4,339 s on 16 vCPUs (Intel Xeon).", "r²SCAN+rVV10 force constants by finite differences in the DFT code, 10 runs (101 to 110 atoms): 53 to 1,811 s each on 16 vCPUs (AMD EPYC, Intel Xeon).", "r²SCAN+rVV10 force constants by finite differences in the DFT code, 2 runs (3 to 9 atoms): 135 to 500 s each on 8 vCPUs (Intel Xeon)."]}